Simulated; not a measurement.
{"formula": "YCuAgIn", "space_group": "F-43m", "property": "surface energy and work function", "of": {"face": "(1 1 0)", "termination": "YCuAgIn, with YCuAgIn at 2.40 Å beneath it as cut"}, "method": {"name": "r²SCAN on a slab", "program": "dft", "known_error": "In our r²SCAN tests, work functions were 0.2 eV too low on average and up to 0.7 (37 faces of 16 crystals), and five elements' mean surface energies within 21% of measurement; compounds' are untested."}, "notes": ["The surface stress is rough: in our test on one face of a metal, it went from 0.8 to 1.9 N/m with the mesh and the thickness.", "The cut breaks 12.3 Cu–Ag (3.39 Å), 12.3 Y–In (3.39 Å), 6.1 Ag–In (2.94 Å), 6.1 Cu–In (2.94 Å), 6.1 Y–Ag (2.94 Å) and 6.1 Y–Cu (2.94 Å) bonds per nm², for the two new faces together.", "The slab is bare and stoichiometric. A learned potential (PET-OMat) chose its cut and starting positions, from which r²SCAN relaxed it. A reconstruction may have been missed, and no other thickness was tried."], "values": {"surface_energy_J_per_m2": 1.21, "work_function_eV": 3.79, "tensile_surface_stress_averaged_over_directions_N_per_m": 1.7, "outer_atoms_move_out_from_slab_middle_A": {"Y": 0.05, "Cu": -0.18, "Ag": 0.21, "In": -0.04}}, "structure": {"cell": {"a": 6.789}, "sites": [["Y", "4a", 0, 0, 0], ["Cu", "4c", 0.25, 0.25, 0.25], ["Ag", "4d", 0.75, 0.75, 0.75], ["In", "4b", 0.5, 0.5, 0.5]], "relaxed_in": "r²SCAN", "starting_structure": "a calculated one from the Open Quantum Materials Database", "slab": {"atoms": 28, "thickness_A": 16.8, "surface_cell": {"a": 4.8, "b": 6.79, "gamma": 90.0}}}, "ground_state": {"method": "r²SCAN", "program": "dft", "energy_above_hull_meV_per_atom": 49, "magnetic_order": "none"}, "run_times": {"this_property": ["The learned potential PET-OMat, first guess at the structure, which DFT may not use (4 atoms): 11 s on 4 vCPUs (AMD EPYC).", "The learned potential PET-OMat, screening and relaxations of candidate slabs, 3 runs (at most 112 atoms): from 24 s (1 face) to 2.2 min (8 faces) on 16 vCPUs, summing to 3.4 min.", "r²SCAN relaxation in a fixed cell, 6 runs (cell with vacuum): from 29 s (16 atoms, 64 k-points, 5 steps) to 2.5 min (32 atoms, 40 k-points, 4 steps) on 16 vCPUs (Intel Xeon), summing to 8.6 min.", "r²SCAN single point, 8 runs: from 30 s (16 atoms, 144 k-points, cell with vacuum) to 4.2 min (40 atoms, 72 k-points, cell with vacuum) on 16 vCPUs, summing to 13 min.", "r²SCAN single point, 4 runs: from 76 s (4 atoms, 2,448 k-points) to 2.4 min (4 atoms, 2,592 k-points) on 4 vCPUs (Intel Xeon), summing to 7.2 min.", "Together these used 7.1 vCPU-hours.", "These runs were for 6 cuts of its faces together."]}}